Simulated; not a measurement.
{"formula": "LaCo8P5", "space_group": "Pmmn", "property": "altermagnetism and spin splitting", "method": {"name": "r²SCAN", "program": "dft", "known_error": "Its classing of a given order agreed with a second analysis for all 137 antiferromagnets in our tests, so it is as sure as the calculated order and structure."}, "notes": ["The remaining notes are on the crystal's structure and ground state.", "r²SCAN puts the magnetic metals Cr, Fe and Co too low in energy beside many of their compounds, so one that has been made can seem unstable, most of all where that element is among its competing phases.", "r²SCAN can give a metal moments that are too large, or that the real one lacks, and can choose the wrong order."], "structure": {"origin_choice": 2, "cell": {"a": 3.585, "b": 10.375, "c": 9.219}, "sites": [["La", "2a", 0.25, 0.25, 0.1756], ["Co", "2a", 0.25, 0.25, 0.8437], ["Co", "2b", 0.25, 0.75, 0.5438], ["Co", "4e", 0.25, 0.0064, 0.8901], ["Co", "4e", 0.25, 0.0817, 0.4812], ["Co", "4e", 0.25, 0.6048, 0.3029], ["P", "2a", 0.25, 0.25, 0.6107], ["P", "4e", 0.25, 0.5592, 0.6607], ["P", "4e", 0.25, 0.6306, 0.0672]], "relaxed_in": "r²SCAN", "starting_structure": "a measured one from the Crystallography Open Database"}, "values": {"is_altermagnet": false, "largest_spin_moment_within_a_sphere_μB": 1.34, "best_other_order_less_best_altermagnet_meV_per_magnetic_atom": -7.7}, "ground_state": {"method": "r²SCAN", "program": "dft", "energy_above_hull_meV_per_atom": 13, "magnetic_order": "antiferromagnetic"}, "notes_on_the_results": {"notes": ["In the calculated order, spins are parallel out to 4.41 Å, and opposed in all of the Co5–Co5 pairs at 4.60 Å and in none at 4.68 Å. That leaves out the Co atoms with smaller moments. An element's sites are numbered as they come in the structure. The real crystal's pattern can be another.", "It isn't an altermagnet, since a translation takes one spin's atoms to the other's, which makes the two spins' bands the same at every k-point. Of the orders that were searched, the best altermagnet lies 7.7 meV per magnetic atom higher. That compares the best order of each sort on the structure and k-points of the search's rougher runs, and so leaves out what each gains by relaxing."]}}